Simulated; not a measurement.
{"formula": "CsMgRhF6", "space_group": "Imma", "property": "spin–orbit splittings at the band edges", "method": {"name": "r²SCAN with spin–orbit coupling", "program": "dft", "known_error": "In our tests on 11 semiconductors with no atom heavier than tellurium, r²SCAN's split-off energies were typically 5% under the measured ones (in Carrier and Wei, arXiv:cond-mat/0403409), while its gaps are usually too narrow, and its spin splittings have had only one test against measurement (Sakano et al., arXiv:1205.3005)."}, "notes": ["The bands, and so the gap, were made self-consistent with spin–orbit coupling, with no atom moved.", "The crystal has an inversion, which with time reversal keeps every level twofold, so no band's spins are split.", "Coordinates of k are in the reciprocal axes of the conventional cell.", "The remaining notes are on the crystal's structure and ground state.", "In our tests on compounds of Rh, Ir, Pd, Pt or Au with oxygen or a halogen, the gap in r²SCAN was typically 30 to 50% narrower than HSE06's, which may itself be too wide."], "structure": {"cell": {"a": 7.274, "b": 7.319, "c": 10.455}, "sites": [["Cs", "4e", 0, 0.25, 0.6422], ["Mg", "4a", 0, 0, 0], ["Rh", "4c", 0.25, 0.25, 0.25], ["F", "4e", 0, 0.25, 0.3278], ["F", "4e", 0, 0.25, 0.9405], ["F", "16j", 0.1964, 0.0513, 0.1281]], "relaxed_in": "r²SCAN", "starting_structure": "a calculated one from the Alexandria database"}, "values": {"r²SCAN_gap_without_the_coupling_eV": 1.79, "r²SCAN_gap_with_the_coupling_eV": 1.74, "valence_top_at": "zone-boundary point k = (0, 0, 1)", "conduction_bottom_at": "Γ", "valence_spin_splitting_meV": 0, "valence_spin_splitting_coefficient_α_eV_Å": 0, "conduction_spin_splitting_meV": 0, "conduction_spin_splitting_coefficient_α_eV_Å": 0}, "ground_state": {"method": "r²SCAN", "program": "dft", "energy_above_hull_meV_per_atom": 0, "magnetic_order": "none"}, "notes_on_the_results": {"notes": ["Without the coupling, the valence edge at the zone-boundary point k = (0, 0, 1) has three levels within 158 meV. With it, the second pair of levels there lies 212 meV lower than the first, and the third 237 meV lower. The closest fit to one threefold level has a split-off energy of 163 meV, with the reverse of the coupling's sign in p orbitals. That doesn't count as a value, since the fit misses one of the levels by 24 meV.", "Without the coupling, the conduction edge isn't a threefold level that lies clear of the other bands, so it gets no split-off energy."]}, "run_times": {"this_property": ["r²SCAN+SOC single point with band energies (18 atoms, 48 k-points, with a search for the band edges over many further k-points): 9 s on 16 vCPUs (AMD EPYC)."]}}